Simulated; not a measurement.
{"formula": "Au5In4Al", "space_group": "P1", "property": "orbital make-up of the electronic states", "method": {"name": "r²SCAN, with Löwdin's projections of the states", "program": "our DFT code", "known_error": "In our tests on 61 crystals, our DFT code and VASP agreed within 0.05 eV on a centre and 1 point on a share nine times in ten, but another choice of orbitals often changes a share by 10 to 60% of itself, and typically moves a centre by 0.1 eV, or by 0.3 for an early metal's d and 0.7 for a metal's p."}, "notes": ["Our DFT code projects the states on free atoms' orbitals, made orthogonal by Löwdin's method, and our own script averages over energy, so counts and shares are approximate.", "A shell's centre is the mean energy of the middle 80% of its filled states, over all its element's atoms, and its marks are the means around their 10% and 90% points. Its count includes its share of the bonds, so a formally empty shell has one too.", "Energies are from the Fermi level, and states are counted down to −12 eV, or −17 for In 5s, In 5p and Al 3p. A shell may have gaps between its marks, so its centre is a mean and needn't be a level. Weight in a distant band can pull a mark far out, and the centre too.", "Densities of states are of both spins, and are converged to about 5%, except beside narrow peaks and in dips. Those at the Fermi level are averaged over about 0.1 eV, so beside a steep edge they take in its tail.", "The rest of the states lies in shells that aren't named, such as most elements' outer s, or in no orbital, as between the atoms. Most metals' empty p shells aren't projected on, so their neighbours' counts and shares take in part of that weight.", "These states are calculated without spin–orbit coupling, which would split Au 5d and In 5p."], "values": {"filled_shells": {"Au 5d": {"electrons_per_atom": 9.6, "centre_eV": -4.98, "lower_mark_eV": -6.5, "upper_mark_eV": -3.5}, "In 5s": {"electrons_per_atom": 1.3, "centre_eV": -5.28, "lower_mark_eV": -8.5, "upper_mark_eV": -1.0}, "In 5p": {"electrons_per_atom": 2.0, "centre_eV": -3.73, "lower_mark_eV": -7.7, "upper_mark_eV": -0.6}, "Al 3p": {"electrons_per_atom": 2.4, "centre_eV": -4.23, "lower_mark_eV": -7.9, "upper_mark_eV": -0.7}}, "states_at_the_fermi_level_per_eV_per_atom": 0.31, "mean_states_per_eV_per_atom_in_ranges_from_the_fermi_level": {"−1.5 to 0 eV": 0.34, "−0.3 to 0 eV": 0.3, "0 to 0.3 eV": 0.31, "0 to 1.5 eV": 0.32}, "shares_at_the_fermi_level_percent": {"In 5p": 42, "In 5s": 16, "Au 5d": 12, "Al 3p": 10, "the rest": 20}, "states_at_the_fermi_level_per_eV_per_atom_of_its_element": {"Au 5d": 0.073, "In 5s": 0.13, "In 5p": 0.33, "Al 3p": 0.3}}, "structure": {"cell": {"a": 4.625, "b": 6.909, "c": 7.153, "alpha": 77.75, "beta": 80.98, "gamma": 71.58}, "sites": [["Au", "1a", 0, 0, 0], ["Au", "1a", 0.156, 0.5264, 0.4066], ["Au", "1a", 0.3066, 0.0647, 0.4268], ["Au", "1a", 0.6003, 0.9196, 0.771], ["Au", "1a", 0.7443, 0.3036, 0.2563], ["In", "1a", 0.2244, 0.6834, 0.7385], ["In", "1a", 0.3047, 0.2967, 0.0242], ["In", "1a", 0.5758, 0.7356, 0.1651], ["In", "1a", 0.798, 0.3028, 0.6607], ["Al", "1a", 0.8836, 0.9026, 0.4039]], "relaxed_in": "r²SCAN", "starting_structure": "a calculated one from the Alexandria database"}, "ground_state": {"method": "r²SCAN", "program": "our DFT code", "energy_above_hull_meV_per_atom": 96, "magnetic_order": "none"}, "notes_on_the_results": {"notes": ["Within 1.5 eV of the Fermi level the density of states, per eV and atom and averaged over about 0.1 eV, is highest (0.36) at −1.40 eV. Within 1.5 eV of the Fermi level it is lowest (0.30) at +0.25 eV."]}, "run_times": {"this_property": ["Our DFT code, r²SCAN single point with density of states (10 atoms, 240 k-points, 1,500-point k-mesh for the density of states): 2.3 min on 16 vCPUs (AMD EPYC)."]}}